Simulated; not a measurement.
{"formula": "TlTm(SO4)2", "space_group": "C2/m", "property": "band gap", "method": {"name": "HSE06, without phonons or spin–orbit coupling, but for the values that name the coupling", "program": "Our DFT code (and our DFT code for the ground state's spin–orbit coupling)", "known_error": "In our tests on 56 compounds of Tl, Pb or Bi, HSE06 without spin–orbit coupling missed the measured gap by 0.5 eV on average, and was usually too wide."}, "notes": ["Real 4f levels can lie within the gap, and absorb light below it.", "In our tests on 16 gaps under 4 eV, HSE06 with the coupling was 0.2 eV narrower than measured on average, and it can be 1 eV narrower in an ionic crystal.", "Coordinates of k are in the reciprocal axes of the conventional cell.", "The remaining notes are on the crystal's structure and ground state.", "Tm is calculated as trivalent, with its 4f electrons held in the core, so their moment and levels are left out. Its PAW file is pslibrary's, regenerated with an added f projector that was set by agreement with VASP.", "Tm's empty 4f level may really lie below the conduction band, and narrow the gap."], "values": {"band_gap_eV": 6.79, "gap_type": "indirect", "valence_top_at": "zone-boundary point k = (0.5, 0.5, −0.5)", "conduction_bottom_at": "zone-boundary point k = (0, 0, 0.5)", "least_direct_gap_eV": 6.89, "least_direct_gap_at": "zone-boundary point k = (0, 0, 0.5)", "band_gap_with_spin_orbit_eV": 6.41, "least_direct_gap_with_spin_orbit_eV": 6.52}, "structure": {"cell": {"a": 8.885, "b": 5.429, "c": 8.307, "beta": 93.07}, "sites": [["Tl", "2a", 0, 0, 0], ["Tm", "2c", 0, 0, 0.5], ["S", "4i", 0.3614, 0, 0.7158], ["O", "4i", 0.231, 0, 0.5968], ["O", "4i", 0.3162, 0, 0.8806], ["O", "8j", 0.0457, 0.2784, 0.316]], "relaxed_in": "r²SCAN", "starting_structure": "a calculated one from the Alexandria database"}, "ground_state": {"method": "r²SCAN", "program": "Our DFT code, and our DFT code for spin–orbit coupling", "energy_above_hull_meV_per_atom": 0, "band_gap_eV": 5.85, "band_gap_with_spin_orbit_eV": 5.47, "magnetic_order_without_4f_moments": "none"}, "notes_on_the_results": {"notes": ["The gap with spin–orbit coupling is HSE06's, less the 0.38 eV that the coupling takes from the gap in r²SCAN on this structure. That is only an estimate. The least direct gap with it is estimated in the same way. HSE06 itself wasn't run with the coupling, which the build that ran it can't add with 4f electrons in the core.", "The remaining notes are on the crystal's structure and ground state.", "The earlier builds can't add it with PAW files that hold 4f electrons in the core. The two runs' gaps are 5.46 eV with the coupling and 5.84 eV without it, and the gap that is given adds that change to the ground state's own."]}, "run_times": {"this_property": ["Our DFT code, HSE06 single point with band energies (12 atoms, 30 k-points, bands at 7 k-points): 86 s on 16 vCPUs (Intel Xeon)."]}}